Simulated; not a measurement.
{"series": "A molecule breaks one of a surface atom's bonds (the proton's relay: none; the surface: Si(100)-(2×1), with one H on each dimer atom; the site: 1; the bond: to *SiH (a dimer bond); the atom's end groups: H; the atom's bonds to the solid: 3; the reacting element: Sn)", "what_changes": "the etchant", "about": "These values are gathered from the members' own records, and the series may have further members that aren't given here. A pair of members is compared in the methods that have both. The methods disagree on it if two put it in opposite orders, each by more than any stated margin, and it's otherwise too close to tell if one is within that margin. Signs are counted likewise. A percentage is null where the mean size is within the margin. Agreement between methods doesn't show that they're right.", "quantities": [{"quantity": "the barrier from the lowest earlier minimum on the surface to the saddle, in eV", "methods_and_checks": ["Plane-wave PAW DFT on slabs in VASP 6.6.1, with no zero-point terms. A learned potential proposed the structures, r²SCAN+rVV10 converged them, and any other method is a single point on those. Where 17 saddles from the same search were set against experiments, mostly for small molecules on silicon and metals, r²SCAN+rVV10's energy from the gas was off by 0.38 eV on average (70% of their mean size), and too low in 16. Against seven measured activation energies of eliminations from silanes, halodisilanes and germanes in the gas, r²SCAN+rVV10 with zero-point terms was off by 0.18 eV on average (8%), and missed our mark on the changes between like reactions (0.28 eV off, or about 100% of their mean size). On those molecules ωB97M-V (7%) and CCSD(T) (5%) met our marks. The highest step of one atom's removal didn't predict the measured activation energies of eight whole etches of Si and SiO₂, and missed our mark. Three of those, all by halogens or their atoms, had a stage for which no path to a stable product was found, and the other five were off by 0.8 eV on average (about 80%). These checks, and any counts of repeated searches, are from calculations in our DFT code, another code. The quickest 26 of 28 steps that were searched afresh in both codes had the same sort of outcome, though in one a search found only a part of the path. Their r²SCAN+rVV10 barriers and other energies differed by a mean 0.018 eV (under 2%), and by at most 0.05 eV but for two reaction energies (0.13 and 0.28 eV), whose searches probably found different products. The other 2 weren't compared. RPBE has no dispersion term, so can put a state that dispersion binds, as it does a large adsorbed molecule, far too high. The methods' agreement is therefore also counted without it. A value “on a cluster” is a hybrid's on the slab, corrected to the named method on a cluster that is cut from it, and so isn't independent of that hybrid's."], "members": [{"member": "F₂", "note": "A path with no barrier was found. A search for the etchant's first reaction there has a record of its own. Its path was found by leading the etchant in along one line, and a free one may react elsewhere first. Its molecule's second half binds only later, and may well land elsewhere."}, {"member": "HCl", "note": "Its own record lists a doubt.", "r²SCAN+rVV10": 1.16, "HSE06-D3(BJ)": 1.3, "rev-vdW-DF2": 1.07, "RPBE": 1.34, "ωB97M-V on a cluster": 1.45}, {"member": "H₂O₂", "note": "Its own record lists a doubt.", "r²SCAN+rVV10": 0.91, "HSE06-D3(BJ)": 1.35, "rev-vdW-DF2": 0.73, "RPBE": 0.8}], "agreement": {"margin": 0.03, "all methods but RPBE and ωB97M-V on a cluster": {"on_each_member's_sign": {"agree": 2, "disagree": 0}, "on_each_pair's_order": {"agree": 0, "disagree": 1}}, "all methods": {"on_each_member's_sign": {"agree": 2, "disagree": 0}, "on_each_pair's_order": {"agree": 0, "disagree": 1}}, "HSE06-D3(BJ) against r²SCAN+rVV10": {"on_each_member's_sign": {"agree": 2, "disagree": 0}, "on_each_pair's_order": {"agree": 0, "disagree": 1}, "mean_difference": 0.29, "mean_absolute_difference_as_percent_of_the_mean_size": 28.0, "mean_absolute_difference_in_changes_between_members_as_percent_of_their_mean_size": 120.0}, "rev-vdW-DF2 against r²SCAN+rVV10": {"on_each_member's_sign": {"agree": 2, "disagree": 0}, "on_each_pair's_order": {"agree": 1, "disagree": 0}, "mean_difference": -0.135, "mean_absolute_difference_as_percent_of_the_mean_size": 13.0, "mean_absolute_difference_in_changes_between_members_as_percent_of_their_mean_size": 36.0}, "RPBE against r²SCAN+rVV10": {"on_each_member's_sign": {"agree": 2, "disagree": 0}, "on_each_pair's_order": {"agree": 1, "disagree": 0}, "mean_difference": 0.035, "mean_absolute_difference_as_percent_of_the_mean_size": 14.0, "mean_absolute_difference_in_changes_between_members_as_percent_of_their_mean_size": 116.0}}}, {"quantity": "the largest rise on the whole way from the reactants to the products, any desorption included, in eV", "methods_and_checks": ["Plane-wave PAW DFT on slabs in VASP 6.6.1, with no zero-point terms. A learned potential proposed the structures, r²SCAN+rVV10 converged them, and any other method is a single point on those. Where 17 saddles from the same search were set against experiments, mostly for small molecules on silicon and metals, r²SCAN+rVV10's energy from the gas was off by 0.38 eV on average (70% of their mean size), and too low in 16. Against seven measured activation energies of eliminations from silanes, halodisilanes and germanes in the gas, r²SCAN+rVV10 with zero-point terms was off by 0.18 eV on average (8%), and missed our mark on the changes between like reactions (0.28 eV off, or about 100% of their mean size). On those molecules ωB97M-V (7%) and CCSD(T) (5%) met our marks. The highest step of one atom's removal didn't predict the measured activation energies of eight whole etches of Si and SiO₂, and missed our mark. Three of those, all by halogens or their atoms, had a stage for which no path to a stable product was found, and the other five were off by 0.8 eV on average (about 80%). These checks, and any counts of repeated searches, are from calculations in our DFT code, another code. The quickest 26 of 28 steps that were searched afresh in both codes had the same sort of outcome, though in one a search found only a part of the path. Their r²SCAN+rVV10 barriers and other energies differed by a mean 0.018 eV (under 2%), and by at most 0.05 eV but for two reaction energies (0.13 and 0.28 eV), whose searches probably found different products. The other 2 weren't compared. RPBE has no dispersion term, so can put a state that dispersion binds, as it does a large adsorbed molecule, far too high. The methods' agreement is therefore also counted without it. A value “on a cluster” is a hybrid's on the slab, corrected to the named method on a cluster that is cut from it, and so isn't independent of that hybrid's."], "members": [{"member": "F₂", "note": "No saddle was found. Its own record lists a doubt. A search for the etchant's first reaction there has a record of its own. Its path was found by leading the etchant in along one line, and a free one may react elsewhere first. Its molecule's second half binds only later, and may well land elsewhere.", "r²SCAN+rVV10": 0.0}, {"member": "HCl", "note": "Its own record lists a doubt.", "r²SCAN+rVV10": 1.16, "HSE06-D3(BJ)": 1.3, "rev-vdW-DF2": 1.07, "RPBE": 1.41, "ωB97M-V on a cluster": 1.45}, {"member": "H₂O₂", "note": "Its own record lists a doubt.", "r²SCAN+rVV10": 0.91, "HSE06-D3(BJ)": 1.35, "rev-vdW-DF2": 0.73, "RPBE": 0.93}], "agreement": {"margin": 0.03, "all methods but RPBE and ωB97M-V on a cluster": {"on_each_member's_sign": {"agree": 2, "disagree": 0}, "on_each_pair's_order": {"agree": 0, "disagree": 1}}, "all methods": {"on_each_member's_sign": {"agree": 2, "disagree": 0}, "on_each_pair's_order": {"agree": 0, "disagree": 1}}, "HSE06-D3(BJ) against r²SCAN+rVV10": {"on_each_member's_sign": {"agree": 2, "disagree": 0}, "on_each_pair's_order": {"agree": 0, "disagree": 1}, "mean_difference": 0.29, "mean_absolute_difference_as_percent_of_the_mean_size": 28.0, "mean_absolute_difference_in_changes_between_members_as_percent_of_their_mean_size": 120.0}, "rev-vdW-DF2 against r²SCAN+rVV10": {"on_each_member's_sign": {"agree": 2, "disagree": 0}, "on_each_pair's_order": {"agree": 1, "disagree": 0}, "mean_difference": -0.135, "mean_absolute_difference_as_percent_of_the_mean_size": 13.0, "mean_absolute_difference_in_changes_between_members_as_percent_of_their_mean_size": 36.0}, "RPBE against r²SCAN+rVV10": {"on_each_member's_sign": {"agree": 2, "disagree": 0}, "on_each_pair's_order": {"agree": 1, "disagree": 0}, "mean_difference": 0.135, "mean_absolute_difference_as_percent_of_the_mean_size": 13.0, "mean_absolute_difference_in_changes_between_members_as_percent_of_their_mean_size": 92.0}}}, {"quantity": "the saddle's energy from the gas, in eV", "methods_and_checks": ["Plane-wave PAW DFT on slabs in VASP 6.6.1, with no zero-point terms. A learned potential proposed the structures, r²SCAN+rVV10 converged them, and any other method is a single point on those. Where 17 saddles from the same search were set against experiments, mostly for small molecules on silicon and metals, r²SCAN+rVV10's energy from the gas was off by 0.38 eV on average (70% of their mean size), and too low in 16. Against seven measured activation energies of eliminations from silanes, halodisilanes and germanes in the gas, r²SCAN+rVV10 with zero-point terms was off by 0.18 eV on average (8%), and missed our mark on the changes between like reactions (0.28 eV off, or about 100% of their mean size). On those molecules ωB97M-V (7%) and CCSD(T) (5%) met our marks. The highest step of one atom's removal didn't predict the measured activation energies of eight whole etches of Si and SiO₂, and missed our mark. Three of those, all by halogens or their atoms, had a stage for which no path to a stable product was found, and the other five were off by 0.8 eV on average (about 80%). These checks, and any counts of repeated searches, are from calculations in our DFT code, another code. The quickest 26 of 28 steps that were searched afresh in both codes had the same sort of outcome, though in one a search found only a part of the path. Their r²SCAN+rVV10 barriers and other energies differed by a mean 0.018 eV (under 2%), and by at most 0.05 eV but for two reaction energies (0.13 and 0.28 eV), whose searches probably found different products. The other 2 weren't compared. RPBE has no dispersion term, so can put a state that dispersion binds, as it does a large adsorbed molecule, far too high. The methods' agreement is therefore also counted without it. A value “on a cluster” is a hybrid's on the slab, corrected to the named method on a cluster that is cut from it, and so isn't independent of that hybrid's."], "members": [{"member": "F₂", "note": "A path with no barrier was found. A search for the etchant's first reaction there has a record of its own. Its path was found by leading the etchant in along one line, and a free one may react elsewhere first. Its molecule's second half binds only later, and may well land elsewhere."}, {"member": "HCl", "note": "Its own record lists a doubt.", "r²SCAN+rVV10": 1.02, "HSE06-D3(BJ)": 1.13, "rev-vdW-DF2": 0.93, "RPBE": 1.41, "ωB97M-V on a cluster": 1.31}, {"member": "H₂O₂", "note": "Its own record lists a doubt.", "r²SCAN+rVV10": 0.59, "HSE06-D3(BJ)": 1.07, "rev-vdW-DF2": 0.43, "RPBE": 0.93}], "agreement": {"margin": 0.03, "all methods but RPBE and ωB97M-V on a cluster": {"on_each_member's_sign": {"agree": 2, "disagree": 0}, "on_each_pair's_order": {"agree": 1, "disagree": 0}}, "all methods": {"on_each_member's_sign": {"agree": 2, "disagree": 0}, "on_each_pair's_order": {"agree": 1, "disagree": 0}}, "HSE06-D3(BJ) against r²SCAN+rVV10": {"on_each_member's_sign": {"agree": 2, "disagree": 0}, "on_each_pair's_order": {"agree": 1, "disagree": 0}, "mean_difference": 0.295, "mean_absolute_difference_as_percent_of_the_mean_size": 36.6, "mean_absolute_difference_in_changes_between_members_as_percent_of_their_mean_size": 86.0}, "rev-vdW-DF2 against r²SCAN+rVV10": {"on_each_member's_sign": {"agree": 2, "disagree": 0}, "on_each_pair's_order": {"agree": 1, "disagree": 0}, "mean_difference": -0.125, "mean_absolute_difference_as_percent_of_the_mean_size": 15.5, "mean_absolute_difference_in_changes_between_members_as_percent_of_their_mean_size": 16.3}, "RPBE against r²SCAN+rVV10": {"on_each_member's_sign": {"agree": 2, "disagree": 0}, "on_each_pair's_order": {"agree": 1, "disagree": 0}, "mean_difference": 0.365, "mean_absolute_difference_as_percent_of_the_mean_size": 45.3, "mean_absolute_difference_in_changes_between_members_as_percent_of_their_mean_size": 11.6}}}, {"quantity": "the reaction energy, in eV", "methods_and_checks": ["Plane-wave PAW DFT on slabs in VASP 6.6.1, with no zero-point terms. A learned potential proposed the structures, r²SCAN+rVV10 converged them, and any other method is a single point on those. Where 17 saddles from the same search were set against experiments, mostly for small molecules on silicon and metals, r²SCAN+rVV10's energy from the gas was off by 0.38 eV on average (70% of their mean size), and too low in 16. Against seven measured activation energies of eliminations from silanes, halodisilanes and germanes in the gas, r²SCAN+rVV10 with zero-point terms was off by 0.18 eV on average (8%), and missed our mark on the changes between like reactions (0.28 eV off, or about 100% of their mean size). On those molecules ωB97M-V (7%) and CCSD(T) (5%) met our marks. The highest step of one atom's removal didn't predict the measured activation energies of eight whole etches of Si and SiO₂, and missed our mark. Three of those, all by halogens or their atoms, had a stage for which no path to a stable product was found, and the other five were off by 0.8 eV on average (about 80%). These checks, and any counts of repeated searches, are from calculations in our DFT code, another code. The quickest 26 of 28 steps that were searched afresh in both codes had the same sort of outcome, though in one a search found only a part of the path. Their r²SCAN+rVV10 barriers and other energies differed by a mean 0.018 eV (under 2%), and by at most 0.05 eV but for two reaction energies (0.13 and 0.28 eV), whose searches probably found different products. The other 2 weren't compared. RPBE has no dispersion term, so can put a state that dispersion binds, as it does a large adsorbed molecule, far too high. The methods' agreement is therefore also counted without it. A value “on a cluster” is a hybrid's on the slab, corrected to the named method on a cluster that is cut from it, and so isn't independent of that hybrid's."], "members": [{"member": "F₂", "note": "Its own record lists a doubt. A search for the etchant's first reaction there has a record of its own. It's to the lowest product found. The path's own is -6.84 eV in r²SCAN+rVV10.", "r²SCAN+rVV10": -7.16, "HSE06-D3(BJ)": -6.92, "rev-vdW-DF2": -6.82, "RPBE": -6.2}, {"member": "HCl", "note": "Its own record lists a doubt.", "r²SCAN+rVV10": -0.64, "HSE06-D3(BJ)": -0.62, "rev-vdW-DF2": -0.61, "RPBE": -0.19, "ωB97M-V on a cluster": -0.66}, {"member": "H₂O₂", "note": "Its own record lists a doubt. It's to the lowest product found. The path's own is -4.27 eV in r²SCAN+rVV10.", "r²SCAN+rVV10": -4.46, "HSE06-D3(BJ)": -4.3, "rev-vdW-DF2": -4.2, "RPBE": -3.62}], "agreement": {"margin": 0.03, "all methods but RPBE and ωB97M-V on a cluster": {"on_each_member's_sign": {"agree": 3, "disagree": 0}, "on_each_pair's_order": {"agree": 3, "disagree": 0}}, "all methods": {"on_each_member's_sign": {"agree": 3, "disagree": 0}, "on_each_pair's_order": {"agree": 3, "disagree": 0}}, "HSE06-D3(BJ) against r²SCAN+rVV10": {"on_each_member's_sign": {"agree": 3, "disagree": 0}, "on_each_pair's_order": {"agree": 3, "disagree": 0}, "mean_difference": 0.14, "mean_absolute_difference_as_percent_of_the_mean_size": 3.4, "mean_absolute_difference_in_changes_between_members_as_percent_of_their_mean_size": 3.4}, "rev-vdW-DF2 against r²SCAN+rVV10": {"on_each_member's_sign": {"agree": 3, "disagree": 0}, "on_each_pair's_order": {"agree": 3, "disagree": 0}, "mean_difference": 0.21, "mean_absolute_difference_as_percent_of_the_mean_size": 5.1, "mean_absolute_difference_in_changes_between_members_as_percent_of_their_mean_size": 4.8}, "RPBE against r²SCAN+rVV10": {"on_each_member's_sign": {"agree": 3, "disagree": 0}, "on_each_pair's_order": {"agree": 3, "disagree": 0}, "mean_difference": 0.75, "mean_absolute_difference_as_percent_of_the_mean_size": 18.4, "mean_absolute_difference_in_changes_between_members_as_percent_of_their_mean_size": 7.8}}}, {"quantity": "the adsorption energy, in eV", "methods_and_checks": ["Plane-wave PAW DFT on slabs in VASP 6.6.1, with no zero-point terms. A learned potential proposed the structures, r²SCAN+rVV10 converged them, and any other method is a single point on those. Where 17 saddles from the same search were set against experiments, mostly for small molecules on silicon and metals, r²SCAN+rVV10's energy from the gas was off by 0.38 eV on average (70% of their mean size), and too low in 16. Against seven measured activation energies of eliminations from silanes, halodisilanes and germanes in the gas, r²SCAN+rVV10 with zero-point terms was off by 0.18 eV on average (8%), and missed our mark on the changes between like reactions (0.28 eV off, or about 100% of their mean size). On those molecules ωB97M-V (7%) and CCSD(T) (5%) met our marks. The highest step of one atom's removal didn't predict the measured activation energies of eight whole etches of Si and SiO₂, and missed our mark. Three of those, all by halogens or their atoms, had a stage for which no path to a stable product was found, and the other five were off by 0.8 eV on average (about 80%). These checks, and any counts of repeated searches, are from calculations in our DFT code, another code. The quickest 26 of 28 steps that were searched afresh in both codes had the same sort of outcome, though in one a search found only a part of the path. Their r²SCAN+rVV10 barriers and other energies differed by a mean 0.018 eV (under 2%), and by at most 0.05 eV but for two reaction energies (0.13 and 0.28 eV), whose searches probably found different products. The other 2 weren't compared. RPBE has no dispersion term, so can put a state that dispersion binds, as it does a large adsorbed molecule, far too high. The methods' agreement is therefore also counted without it. A value “on a cluster” is a hybrid's on the slab, corrected to the named method on a cluster that is cut from it, and so isn't independent of that hybrid's."], "members": [{"member": "HCl", "note": "Its own record lists a doubt.", "r²SCAN+rVV10": -0.15, "HSE06-D3(BJ)": -0.18, "rev-vdW-DF2": -0.14, "RPBE": 0.07, "ωB97M-V on a cluster": -0.15}, {"member": "H₂O₂", "note": "Its own record lists a doubt.", "r²SCAN+rVV10": -0.33, "HSE06-D3(BJ)": -0.28, "rev-vdW-DF2": -0.29, "RPBE": 0.13, "ωB97M-V on a cluster": -0.28}], "agreement": {"margin": 0.03, "all methods but RPBE and ωB97M-V on a cluster": {"on_each_member's_sign": {"agree": 2, "disagree": 0}, "on_each_pair's_order": {"agree": 1, "disagree": 0}}, "all methods": {"on_each_member's_sign": {"agree": 0, "disagree": 2}, "on_each_pair's_order": {"agree": 0, "disagree": 1}}, "HSE06-D3(BJ) against r²SCAN+rVV10": {"on_each_member's_sign": {"agree": 2, "disagree": 0}, "on_each_pair's_order": {"agree": 1, "disagree": 0}, "mean_difference": 0.01, "mean_absolute_difference_as_percent_of_the_mean_size": 16.7, "mean_absolute_difference_in_changes_between_members_as_percent_of_their_mean_size": 44.4}, "rev-vdW-DF2 against r²SCAN+rVV10": {"on_each_member's_sign": {"agree": 2, "disagree": 0}, "on_each_pair's_order": {"agree": 1, "disagree": 0}, "mean_difference": 0.025, "mean_absolute_difference_as_percent_of_the_mean_size": 10.4, "mean_absolute_difference_in_changes_between_members_as_percent_of_their_mean_size": 16.7}, "RPBE against r²SCAN+rVV10": {"on_each_member's_sign": {"agree": 0, "disagree": 2}, "on_each_pair's_order": {"agree": 0, "disagree": 1}, "mean_difference": 0.34, "mean_absolute_difference_as_percent_of_the_mean_size": 141.7, "mean_absolute_difference_in_changes_between_members_as_percent_of_their_mean_size": 133.3}, "ωB97M-V on a cluster against r²SCAN+rVV10": {"on_each_member's_sign": {"agree": 2, "disagree": 0}, "on_each_pair's_order": {"agree": 1, "disagree": 0}, "mean_difference": 0.025, "mean_absolute_difference_as_percent_of_the_mean_size": 10.4, "mean_absolute_difference_in_changes_between_members_as_percent_of_their_mean_size": 27.8}}}]}